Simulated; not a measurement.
{"formula": "Mn3B4", "space_group": "Immm", "property": "relaxed structure and ground state", "method": {"name": "LAK", "program": "VASP 6.6.1", "in_general": "The crystal is relaxed with density functional theory in VASP, a plane-wave PAW code, using LAK, a meta-GGA functional, with spin. DFT starts from a learned potential's guess (PET-MAD or PET-OMat) where that lies near the starting structure, and from the starting structure too where the guess goes far. A few collinear magnetic orders are tried wherever a moment survives, and the relaxation keeps the starting symmetry unless such an order lowers it. All this is at 0 K, for perfectly ordered crystals, without zero-point energy, spin–orbit coupling, a Hubbard U or long-range dispersion forces. VASP gives the energies, forces and stresses, and our own optimiser moves the atoms and the cell, with the stress corrected for the finite cutoff."}, "structure": {"cell": {"a": 2.959, "b": 3.088, "c": 13.019}, "sites": [["Mn", "2a", 0, 0, 0], ["Mn", "4j", 0.5, 0, 0.1872], ["B", "4i", 0, 0, 0.4339], ["B", "4j", 0.5, 0, 0.3607]], "relaxed_in": "LAK", "starting_structure": "a measured one from the Crystallography Open Database", "before_relaxation": {"space_group": "Immm", "cell": {"a": 2.96, "b": 3.032, "c": 12.86}, "sites": [["Mn", "2a", 0, 0, 0], ["Mn", "4j", 0.5, 0, 0.186], ["B", "4i", 0, 0, 0.443], ["B", "4j", 0.5, 0, 0.371]]}}, "values": {"volume_Å3_per_atom": 8.5, "density_g_per_cm3": 5.81, "formation_energy_eV_per_atom": -0.277, "band_gap_eV": 0.0, "magnetic_order": "ferromagnetic", "net_spin_moment_μB_per_formula_unit": 7.81, "largest_atomic_spin_moment_μB": 2.78}, "measured": ["Measured at an unlisted temperature: a = 2.960 Å, b = 3.032 Å and c = 12.860 Å (Acta Chemica Scandinavica, 1950; COD 1511484). The relaxed volume is 3.1% larger. Only the cell is compared, since that entry's coordinates are uncertain."], "notes_on_the_results": {"notes": ["Relaxed Mn₃B₄: space group Immm, 7 atoms in the primitive cell, 8.50 Å³ per atom, 5.81 g/cm³", "Neighbours: Mn1 has 12 B (8 at 2.31 and 4 at 2.38 Å) and 6 Mn (4 at 2.85 and 2 at 2.96 Å). Mn2 has 7 B (2 at 2.21, 4 at 2.23 and 1 at 2.26 Å) and 8 Mn (4 at 2.69, 2 at 2.85 and 2 at 2.96 Å). B1 has 3 B (1 at 1.72 and 2 at 1.76 Å) and 6 Mn (2 at 2.21 and 4 at 2.31 Å). B2 has 2 B at 1.76 Å (114° apart) and 7 Mn (4 at 2.23, 1 at 2.26 and 2 at 2.38 Å).", "DFT ends in this structure both from the starting structure and from a learned potential's guess.", "Formation energy: −0.277 eV per atom, from antiferromagnetic δ-Mn (space group Im-3m, not its usual form) and α-rhombohedral B (space group R-3m).", "Magnetism: undecided, since the lowest states are too close to rank with confidence. One has opposed spins and no net moment, and the results here are for another, which is ferromagnetic, with a net moment of 7.81 μB per formula unit (μ₀M = 1.530 T). The moments within atomic spheres, whose radii are about 0.4 of each atom's shortest bond and so grow with it, are Mn1 2.78, Mn2 2.66, B1 −0.04, B2 −0.10 μB.", "This is the lowest state found from 18 collinear starts. On the structure relaxed from parallel spins, rougher runs with fewer k-points give the states these energies in meV per Mn, by the share of pairs that are opposed: parallel, 0; half of Mn2–Mn2 at 2.69 Å and none of Mn1–Mn2 at 2.85 Å, +30; none of Mn2–Mn2 at 2.69 Å and all of Mn1–Mn2 at 2.85 Å, +73; all of Mn2–Mn2 at 2.69 Å and none of Mn1–Mn2 at 2.85 Å, +129. With each relaxed and with the full k-points, the best other state lies 3.6 meV per Mn higher. The list leaves out further states, from +91 up.", "Band gap (LAK): none, so it is a metal. The density of states at the Fermi level, averaged over about 0.1 eV, is 0.29 per eV per atom. Its spin polarisation is 1%, in favour of the minority spin."]}, "run_times": {"this_calculation": ["VASP, LAK single point, 15 runs (light settings): from 62 s (7 atoms, 72 k-points, spin-polarised) to 5.5 min (14 atoms, 216 k-points, spin-polarised) on 4 vCPUs (AMD EPYC), summing to 42 min.", "VASP, LAK single point, 11 runs (spin-polarised): from 2.4 min (7 atoms, 800 k-points) to 10 min (14 atoms, 400 k-points) on 16 vCPUs (AMD EPYC), summing to 49 min.", "The learned potential PET-OMat, finite-difference Hessian to precondition DFT's relaxation, 7 runs: from 9 s (7 atoms) to 12 s (14 atoms) on 4 vCPUs (AMD EPYC), summing to 70 s.", "VASP, LAK relaxation, 6 runs (spin-polarised): from 5.1 min (7 atoms, 384 k-points, 5 steps) to 19 min (14 atoms, 200 k-points, 5 steps) on 16 vCPUs (AMD EPYC), summing to 77 min.", "VASP, LAK relaxation (7 atoms, 144 k-points, spin-polarised, 6 steps): 7.9 min on 4 vCPUs (AMD EPYC).", "VASP, LAK single point with band energies (7 atoms, 800 k-points, bands at 296 k-points, spin-polarised): 6.9 min on 16 vCPUs (Intel Xeon).", "Together these used 39 vCPU-hours."]}}